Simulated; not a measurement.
{"formula": "RuAs4", "space_group": "P2_1/c", "property": "refractive index and optical absorption", "method": {"name": "r²SCAN by independent particles, moved to HSE06's gap, without excitons, local fields, phonons or spin–orbit coupling", "program": "dft", "known_error": "In our tests on 54 crystals with direct gaps over 1.2 eV, it missed the refractive index measured below the gap by 3% on average, while Abbe numbers were about a quarter too high, and absorption near the edge was often only half the measured."}, "notes": ["The onsets share the error of HSE06's gap. In our tests on 13 compounds of Ru, Rh or Os without moments, to which it gave under 2.3 eV, HSE06's gap was always wider than the measured one, by 0.35 eV on average.", "Coordinates of k are in the reciprocal axes of the conventional cell."], "caution": "The crystal's structure or ground state is in some doubt; see the notes after the results.", "values": {"refractive_index_at_long_wavelengths": 4.34, "electronic_permittivity": 18.8, "refractive_index_at_589_nm": 4.91, "refractive_index_at_589_nm_by_polarisation": {"perpendicular to the ab plane": 4.69, "along b": 4.93, "along a": 5.12}, "birefringence_at_long_wavelengths": 0.335, "birefringence_at_589_nm": 0.428, "abbe_number": null, "onset_of_direct_absorption_at_1_per_μm_eV": 0.96, "onset_above_band_gap_eV": 0.23, "onset_of_direct_absorption_at_10_per_μm_eV": 1.62, "direct_absorption_at_589_nm_per_μm": 28, "efficiency_of_an_ideal_solar_cell_0.5_μm_thick_by_direct_absorption_percent": 20.8}, "structure": {"cell": {"a": 5.049, "b": 5.048, "c": 7.514, "beta": 99.77}, "sites": [["Ru", "2a", 0, 0, 0], ["As", "4e", 0.2002, 0.1931, 0.748], ["As", "4e", 0.3703, 0.6615, 0.0851]], "relaxed_in": "r²SCAN", "starting_structure": "a guess, made by putting other elements into another crystal's structure, and relaxing or resizing it with learned potentials"}, "ground_state": {"method": "r²SCAN", "program": "dft", "energy_above_hull_meV_per_atom": 61, "magnetic_order": "none"}, "notes_on_the_results": {"notes": ["Every transition is moved up by 0.44 eV, which makes the least direct gap 0.96 eV, as in HSE06. The band gap in HSE06 is 0.73 eV, and without phonons nothing is absorbed between the two.", "The transition across r²SCAN's least direct gap, at a point near k = (0.23, 0.24, −0.43), is weak: its Kane energy 2|p|²/m is 0.25 eV, as a mean over polarisations. The first transition at that point whose mean Kane energy is 1 eV or more lies 2.04 eV higher.", "The polarisations' onsets lie close together: their spread, from where one reaches 1 per μm to where all do, is 0.06 eV.", "Up to 8 eV, the mean ε₂, smoothed by 0.1 eV, has a peak of 23 at 4.2 eV.", "Light of 589 nm lies above the direct gap, so the index there is the real part of a complex one, which we haven't tested and which can change fast with the wavelength. The mean index doesn't rise from 656 nm to 486, where it is 4.88 and 4.64, so it has no Abbe number.", "Sunlight (AM1.5G) offers 58.9 mA/cm² above the band gap of 0.73 eV, of which a film 500 nm thick on a mirror, with no reflection at its front, absorbs 50.2 by direct transitions. With only the radiative loss of a perfect absorber with that gap, a film's efficiency would be 20.8%.", "The remaining notes are on the crystal's structure and ground state.", "Another structure of this formula, one built by analogy with a form of RuP₄, in space group P-1, lies 31 meV per atom below the crystal.", "In r²SCAN, a gap as narrow as this crystal's is often half the real one, or less."]}, "run_times": {"this_property": ["HSE06 single point with band energies, 3 runs (10 atoms, 90 k-points): from 19 s (bands at 12 k-points) to 49 s (bands at 15 k-points) on 16 vCPUs, summing to 1.8 min.", "r²SCAN single point with independent-particle optics (10 atoms, 168 k-points, 84-point k-mesh for the optics, 124 bands, k·p interpolation between the k-points): 1.8 min on 4 vCPUs (Intel Xeon).", "r²SCAN single point with independent-particle optics (10 atoms, 168 k-points, 1 k-point for the optics, 25 empty bands): 47 s on 4 vCPUs (Intel Xeon).", "Together these used 40 vCPU-minutes."]}}